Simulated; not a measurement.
{"formula": "RbNa2TmF6", "space_group": "R3", "property": "point defect", "of": {"defect": "Mg on Na's site", "site": ["Na", "3a", 0, 0, 0.2176]}, "method": {"name": "r²SCAN supercell at one k-point, searched from several starting structures in PBEsol, corrected for its size, and set against HSE06's band edges", "program": "VASP 6.6.1, with our DFT code for the band edges and the permittivity, and pydefect 0.10.1 for the correction"}, "notes": ["Aligned by the mean electrostatic potential, HSE06's valence-band top lies 1.05 eV below r²SCAN's, and its conduction-band bottom 0.28 eV above r²SCAN's, whose gap is 7.19 eV with the supercell's settings. The 4f electrons of Tm are held in the core, so any band edge, level or trapping that they would bring is left out. Unless it is said below, a deep level stays put while those edges move, so its depth changes by that edge's shift.", "The remaining notes are on the crystal's structure and ground state.", "Tm is calculated as trivalent, with its 4f electrons held in the core, so their moment and levels are left out. Its PAW file is pslibrary's, regenerated with an added f projector that was set by agreement with VASP.", "Tm's empty 4f level may really lie below the conduction band, and narrow the gap.", "The gap in r²SCAN is usually too narrow, unless a real 4f level lies inside it."], "caution": "Some of these results are doubtful; see the notes after them.", "values": {"host_band_gap_eV": 8.53, "stable_charges": [1, 0], "further_charges_may_be_stable": true, "transition_levels": [{"charges": "+1/0", "above_valence_band_eV": 7.44, "below_conduction_band_eV": 1.08, "kind": "electron localised at the defect"}], "formation_energy_with_fermi_level_at_valence_band_top_eV": {"+1": -6.7, "0": 0.74, "-1": 9.28}, "formation_energy_with_fermi_level_in_mid_gap_eV": -2.44, "growth_for_these_energies": {"favours_the_defect": "most", "chemical_potentials_from_elements_at_0_K_eV": {"Mg": 0.0, "Na": -0.04}, "in_equilibrium_with": ["the phases into which the crystal would decompose, in its place", "elemental Mg", "solid NaF from the Materials Project", "solid NaTmF₄ (structure by analogy)", "solid Rb₂NaTmF₆ (structure by analogy)", "solid RbMgF₃ from the Materials Project"]}, "unpaired_electrons": {"+1": 0, "0": 1}, "capture_of_a_carrier": {"charge_before": 0, "captures": "hole", "zero_phonon_line_eV": 7.44, "relaxation_energy_eV": 1.87, "mean_phonon_energy_meV": 34, "huang_rhys_factor": 55.7, "classical_barrier_to_nonradiative_capture_eV": 4.15, "emission_peak_if_radiative_eV": 5.57, "emission_width_at_300_K_eV": 0.78}}, "structure": {"cell": {"a": 5.939, "c": 15.835}, "sites": [["Rb", "3a", 0, 0, 0], ["Na", "3a", 0, 0, 0.2176], ["Na", "3a", 0, 0, 0.7309], ["Tm", "3a", 0, 0, 0.5267], ["F", "9b", 0.0112, 0.3436, 0.1335], ["F", "9b", 0.1182, 0.7482, 0.2845]], "relaxed_in": "r²SCAN", "starting_structure": "a calculated one from the Alexandria database"}, "ground_state": {"method": "r²SCAN", "program": "our DFT code", "energy_above_hull_meV_per_atom": 58, "magnetic_order_without_4f_moments": "none"}, "notes_on_the_results": {"notes": ["Charges from +1 to −1 were calculated, in a supercell of 60 atoms whose images lie 10.5 Å apart. There, at one mean-value k-point, away from Γ, VASP relaxed 13 defect structures with PBEsol, and then, with r²SCAN, the best at each charge that the defect held. A relaxation stops, often at its first step in the second functional, once it is predicted to gain under 4 meV more in the first or 8 meV in the second, and that gain is counted. One that runs out of steps may have up to 50 meV left. The size correction (after Kumagai and Oba) uses a static permittivity of 4.9 to 5.9 by axis. Of two sites it is on the one that is lowest at a charge of +1, by 0.33 eV in PBEsol. Its other charges were started only there, and on another site its levels may differ.", "At the level (+1/0) the electron is localised on a single Tm (one with 6 F neighbours). Its energy is taken from the orbital that it fills, in the distorted cell with that orbital empty, since r²SCAN would spread it out, and moves with the conduction-band bottom from r²SCAN to HSE06. It isn't known whether the defect can turn negative, since no starting structure put a second electron into the first one's distortion.", "At a charge of +1, it has 6 F at 1.97 to 2.07 Å, where Na had 6 F at 2.21 to 2.41 Å. At a charge of 0 the defect has the localised electron. 59% of its orbital is on one Tm, with 9% on one Rb, 4.3 Å away. The Tm's 6 bonds to F, of 2.12 to 2.21 Å, lengthen by between 0.04 and 0.10 Å. The Tm moves 0.24 Å relative to those neighbours.", "At a charge of −1 it or the atoms near it can rearrange, but the best such structure that was found misses being stable by 0.01 eV where it comes nearest: it has 3 F at 1.95 Å, where Na had 6 F at 2.21 to 2.41 Å (of which 3 F are now 3.86 to 3.95 Å away), and lies 1.3 Å off the site, and 3 F atoms have moved 0.9 to 1.0 Å off their sites.", "These energies put the crystal 58 meV per atom above its competing phases of other formulas, so it is taken as level with them, which narrows the chemical potentials' range or fixes them.", "At a charge of 0 the defect can capture a hole from the valence-band top, which frees 7.44 eV. The atoms then move, by 6.0 amu^½ Å in mass-weighted distance, and give 1.87 eV to phonons, so the emission peaks at 5.57 eV. Of that relaxation, 0.58 eV is the correction for the cell's size, mostly for the ions' polarisation beyond it. The motion and its forces are only those within the cell. By the forces that set off that motion, the phonons' mean energy is 34 meV, and so the Huang–Rhys factor is 56. That makes the band 0.59 eV wide at half its height in the cold, and 0.78 eV at 300 K. The two states' parabolas cross 4.1 eV up, which is the classical barrier to capture without light. Any error in HSE06's gap passes into these energies. Stiff modes rule the phonons' mean energy, so the Huang–Rhys factor is a lower bound. The hole is taken from its band's edge, though by this method it first traps itself in this crystal, by 1.99 eV, which would lower the zero-phonon line by as much. In our tests in GaN, this method's emission peaks were 0.15 to 0.9 eV too low.", "At a charge of −1 at least one starting structure didn't settle, or rearranged the whole cell, and is left out.", "F₂ is taken as no richer than at 1000 K and 1 bar, and all else is at 0 K. With the Fermi level less than 6.70 eV above the valence-band top its energy is below zero, so it would form until it had pushed the Fermi level back. No growth is in equilibrium with so unstable a crystal. Its own atoms' chemical potentials are on average 0.06 eV higher than those that are used, and one element's may be many times that, which would shift the formation energies, but not the levels.", "Only the nearest neighbours are listed, so longer bonds may be left out. HSE06 often makes so wide a gap too narrow, by a few tenths of an eV or, in the widest, by over 2 eV, so levels may lie further from one edge or both than is given, and one just inside the true gap may be missed. The edges' error also passes into the formation energies of charged states, and of those with a shallow or localised carrier."], "on_the_method": {"known_error": "Twenty donors' levels were 0.15 eV from measured ones on average, but the seven deeper than 0.1 eV were 0.4 off and the worst 1.4; formation energies were 0.5 eV off for Schottky and Frenkel pairs, nearly all in halides, and a like calculation of neutral oxygen vacancies was 0.8 eV off."}}, "run_times": {"this_property": ["Our DFT code, r²SCAN single point (10 atoms, 4×4×4 k-mesh): 9 s on 4 vCPUs (Intel Xeon).", "Our DFT code, HSE06 single point with band energies (10 atoms, 50 k-points, bands at 1 k-point): 34 s on 16 vCPUs (Intel Xeon).", "Our DFT code, r²SCAN single point with band energies (10 atoms, 5×5×5 k-mesh, bands at 4 k-points): 14 s on 4 vCPUs (Intel Xeon).", "Our DFT code, r²SCAN DFPT Γ-point phonons, permittivity and Born charges with their ground state (10 atoms, 4×4×4 k-mesh): 2.7 min on 16 vCPUs (Intel Xeon).", "pydefect, finite-size charge corrections, 15 runs: 2 to 3 s each on 4 vCPUs (Intel Xeon), summing to 31 s.", "Its runs, timed or not, include those on the perfect crystal, and any on an element, but not those behind its hull of competing phases."]}}